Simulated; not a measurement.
{"formula": "C11H16N2O3", "space_group": "P-1", "property": "relaxed structure and formation energy", "method": {"name": "r²SCAN+rVV10", "program": "dft", "known_error": "On molecular and organic crystals with hydrogen in our tests, none with a Hubbard U, it put 14 formation energies 0.1 eV per atom below their measured enthalpies, and made volumes 5% too small, on average. Its competing phases and elements may have used any of our builds. Put on one zero, their energies agreed within 0.13 meV per atom in nine of ten, but about one magnetic run in fifty ended in another state."}, "notes": ["The hull is built from a list of measured and predicted phases of these elements, in the same method. Most of those were relaxed by a learned potential and then loosely by DFT, which in a few left the potential's cell as it was.", "The formation energy leaves out zero-point energy, which matters with so much hydrogen.", "The cohesive energy is relative to free atoms, and not to free molecules.", "An organic compound can lie far above the hull and still keep, since its bonds change only over high barriers.", "The groups are judged by their atoms' distances, and leave out bonds to metals.", "A label such as C1 counts that element's sites, in the structure's order.", "The formation energy is relative to graphite, H₂ molecules, O₂ molecules and N₂ molecules.", "Our list of phases has no other structure of this formula, so none was compared.", "In a crystal of molecules, the gap in r²SCAN+rVV10 was typically 35 to 45% narrower than by G₀W₀ in our tests."], "structure": {"cell": {"a": 8.121, "b": 8.699, "c": 9.174, "alpha": 63.9, "beta": 66.31, "gamma": 67.1}, "sites": [["C", "2i", 0.052, 0.1279, 0.1754], ["C", "2i", 0.0558, 0.1975, 0.0072], ["C", "2i", 0.1059, 0.7818, 0.0445], ["C", "2i", 0.2045, 0.1088, 0.2298], ["C", "2i", 0.1984, 0.6077, 0.475], ["C", "2i", 0.202, 0.5235, 0.6578], ["C", "2i", 0.2513, 0.6071, 0.0386], ["C", "2i", 0.359, 0.1655, 0.0969], ["C", "2i", 0.3573, 0.2367, 0.9319], ["C", "2i", 0.3544, 0.3375, 0.4273], ["C", "2i", 0.3615, 0.2405, 0.6092], ["H", "2i", 0.0584, 0.7905, 0.1705], ["H", "2i", 0.0708, 0.6057, 0.4618], ["H", "2i", 0.0929, 0.9688, 0.5927], ["H", "2i", 0.0769, 0.5882, 0.7365], ["H", "2i", 0.1677, 0.8918, 0.9554], ["H", "2i", 0.1949, 0.4943, 0.129], ["H", "2i", 0.2045, 0.7451, 0.4276], ["H", "2i", 0.2306, 0.3305, 0.412], ["H", "2i", 0.2965, 0.5973, 0.913], ["H", "2i", 0.3246, 0.5393, 0.667], ["H", "2i", 0.346, 0.1071, 0.65], ["H", "2i", 0.3722, 0.5958, 0.0703], ["H", "2i", 0.4699, 0.2873, 0.8296], ["H", "2i", 0.4787, 0.1551, 0.1286], ["H", "2i", 0.4777, 0.2754, 0.3453], ["H", "2i", 0.4972, 0.2295, 0.6172], ["O", "2i", 0.1012, 0.9214, 0.7103], ["O", "2i", 0.1979, 0.0475, 0.3846], ["O", "2i", 0.356, 0.5177, 0.3732], ["N", "2i", 0.2094, 0.2525, 0.888], ["N", "2i", 0.2056, 0.3357, 0.7164]], "relaxed_in": "r²SCAN+rVV10", "before_relaxation": {"source": "a measured one from the Crystallography Open Database", "space_group": "P-1", "cell": {"a": 8.438, "b": 8.921, "c": 9.331, "alpha": 64.02, "beta": 63.2, "gamma": 66.18}, "sites": [["C", "2i", 0.0514, 0.127, 0.1738], ["C", "2i", 0.0558, 0.1975, 0.009], ["C", "2i", 0.1014, 0.7832, 0.0383], ["C", "2i", 0.2009, 0.1072, 0.2222], ["C", "2i", 0.2105, 0.5919, 0.4731], ["C", "2i", 0.211, 0.5148, 0.6531], ["C", "2i", 0.2427, 0.6106, 0.0352], ["C", "2i", 0.3511, 0.1684, 0.0861], ["C", "2i", 0.3509, 0.2397, 0.9244], ["C", "2i", 0.3573, 0.3238, 0.4268], ["C", "2i", 0.3604, 0.2343, 0.606], ["H", "2i", 0.0533, 0.7992, 0.1513], ["H", "2i", 0.0959, 0.5912, 0.4715], ["H", "2i", 0.096, 0.9682, 0.602], ["H", "2i", 0.1027, 0.5754, 0.7255], ["H", "2i", 0.1627, 0.8773, 0.9525], ["H", "2i", 0.189, 0.5184, 0.1175], ["H", "2i", 0.2199, 0.7111, 0.4287], ["H", "2i", 0.2463, 0.3197, 0.4211], ["H", "2i", 0.2947, 0.597, 0.9199], ["H", "2i", 0.3203, 0.5256, 0.6548], ["H", "2i", 0.3477, 0.1195, 0.6442], ["H", "2i", 0.3479, 0.6034, 0.0629], ["H", "2i", 0.4478, 0.2853, 0.8297], ["H", "2i", 0.4586, 0.1568, 0.1107], ["H", "2i", 0.4639, 0.2629, 0.3544], ["H", "2i", 0.4777, 0.2212, 0.6083], ["O", "2i", 0.0995, 0.9258, 0.7055], ["O", "2i", 0.1941, 0.0408, 0.3745], ["O", "2i", 0.3645, 0.499, 0.3683], ["N", "2i", 0.2067, 0.2542, 0.8858], ["N", "2i", 0.2069, 0.333, 0.7152]]}}, "values": {"formation_energy_eV_per_atom": -0.22, "energy_above_hull_meV_per_atom": 216, "cohesive_energy_eV_per_atom": 4.6, "band_gap_eV": 3.34, "gap_is_direct": false, "least_direct_gap_eV": 3.41, "density_g_per_cm3": 1.45, "volume_Å3_per_atom": 8.05, "magnetic_order": "none", "covalent_groups_of_non_metals_per_formula_unit": {"C11H16N2O3": 1}, "dimensions_of_bonding": 0, "is_polar": false, "nearest_neighbours_Å": {"H–O": 0.99, "C–H": 1.08, "C–O": 1.26, "C–N": 1.36}, "neighbours": {"C1 and C4": "1 O at 1.26 to 1.34 Å and 2 C at 1.38 to 1.44 Å", "C2": "1 N at 1.37 Å and 2 C at 1.38 and 1.49 Å", "C3": "2 H at 1.09 Å (108° apart) and 2 C at 1.49 and 1.53 Å (C–C–C 111°)", "C5 and C10": "2 H at 1.09 to 1.10 Å (108 to 109° apart), 1 O at 1.42 Å and 1 C at 1.51 to 1.52 Å (O–C–C 110 to 111°)", "C6 and C11": "2 H at 1.09 to 1.10 Å (109° apart), 1 N at 1.47 Å and 1 C at 1.51 to 1.52 Å (N–C–C 109°)", "C7": "3 H at 1.09 Å and 1 C at 1.53 Å", "C8": "1 H at 1.08 Å and 2 C at 1.36 and 1.42 Å (C–C–C 122°)", "C9": "1 H at 1.08 Å, 1 N at 1.36 Å and 1 C at 1.36 Å (N–C–C 121°)", "H1, H2, H4, H5, H6, H7, H8, H9, H10, H11, H12, H13, H14, H15 and H16": "1 C at 1.08 to 1.10 Å", "H3": "1 O at 0.99 Å, facing 1 O at 1.68 Å (O–H···O 148°)", "O1": "1 H at 0.99 Å and 1 C at 1.34 Å", "O2": "1 C at 1.26 Å", "O3": "2 C at 1.42 Å (110° apart)", "N1 and N2": "2 C at 1.36 to 1.47 Å and 1 N at 1.42 Å"}, "lowest_mixture_of_other_formulas": [{"formula": "NH3·H2O", "space_group": "Pbca", "share_of_atoms": 0.438, "formation_energy_eV_per_atom": -0.675}, {"formula": "C", "share_of_atoms": 0.312}, {"formula": "CH4", "space_group": "I-43m", "share_of_atoms": 0.156, "formation_energy_eV_per_atom": -0.258, "structure_is_from": "the Materials Project"}, {"formula": "H2O", "space_group": "R-3", "share_of_atoms": 0.094, "formation_energy_eV_per_atom": -1.067, "structure_is_from": "the Materials Project"}], "energy_above_that_mixture_meV_per_atom": 216}, "measured": ["Measured at 173 K: a = 8.438 Å, b = 8.921 Å, c = 9.331 Å, α = 64.02°, β = 63.20° and γ = 66.18° (Acta Crystallographica E, 2003; COD 2201919). The relaxed volume is 5.5% smaller. In the measured cell, the relaxed fractional coordinates put every atom but H within 0.18 Å of its measured place, and every H within 0.28 Å. A measured place of H is often rough, above all where it was found with X-rays, which hardly see H and put it too near the atom that it is bonded to."], "notes_on_the_results": {"notes": ["DFT reaches this structure both by itself and after a learned potential has taken the relaxation's first steps. No distortion of lower symmetry was looked for, except any that an order of spins or orbitals brings, so the crystal may be unstable against one.", "Its volume ends 5% smaller than in the measured structure from which it began. The calculation leaves out thermal and zero-point expansion.", "The strongest bonds, judged by their lengths, form separate C₁₁H₁₆O₃N₂ groups, and the shortest contact between those is H–O at 1.68 Å. Between atoms other than H it is O–O at 2.58 Å.", "No moments survive from a start with parallel spins.", "The band gap is indirect, from the zone-boundary point k = (0, 0.5, 0) to the zone-boundary point k = (0, 0.5, 0.5). The least direct gap lies at the zone-boundary point k = (0, 0.5, 0). Here k is in the reciprocal axes of the conventional cell."]}, "run_times": {"relaxation_and_ground_state": ["The learned potential PET-MAD, first guess at the structure, which DFT may not use (64 atoms): 30 s on 4 vCPUs (Intel Xeon).", "r²SCAN+rVV10 single point, 2 runs (64 atoms, 3×3×3 k-mesh, spin-polarised): 21 to 25 s each on 16 vCPUs (Intel Xeon).", "r²SCAN+rVV10 relaxation, 4 runs (64 atoms): from 18 s (3×3×3 k-mesh, 2 steps) to 93 s (3×3×3 k-mesh, 17 steps) on 16 vCPUs (Intel Xeon), summing to 3.3 min.", "r²SCAN+rVV10 single point with band energies, 3 runs (64 atoms, 3×3×3 k-mesh): from 21 s (bands at 30 k-points) to 56 s (bands at 53 k-points) on 16 vCPUs (Intel Xeon), summing to 2.1 min.", "Together these used 1.7 vCPU-hours."]}}